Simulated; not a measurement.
{"formula": "MgAl2O4", "space_group": "Pnma", "property": "spin–orbit splittings at the band edges", "method": {"name": "r²SCAN with spin–orbit coupling", "program": "dft", "known_error": "In our tests on 11 semiconductors with no atom heavier than tellurium, r²SCAN's split-off energies were typically 5% under the measured ones (in Carrier and Wei, arXiv:cond-mat/0403409), while its gaps are usually too narrow, and its spin splittings have had only one test against measurement (Sakano et al., arXiv:1205.3005)."}, "notes": ["The bands, and so the gap, were made self-consistent with spin–orbit coupling, with no atom moved.", "The crystal has an inversion, which with time reversal keeps every level twofold, so no band's spins are split.", "The remaining notes are on the crystal's structure and ground state.", "The measured crystal that matches it was made under high pressure, and may be only metastable at normal pressure.", "A real form can lie above another if it is made at high pressure or temperature. DFT can also misrank two forms, as r²SCAN puts rutile above anatase, and hcp Co above bcc.", "The gap in r²SCAN is typically 20 to 30% too narrow, by our tests."], "values": {"r²SCAN_gap_without_the_coupling_eV": 6.24, "r²SCAN_gap_with_the_coupling_eV": 6.24, "valence_top_at": "Γ", "conduction_bottom_at": "Γ", "valence_spin_splitting_meV": 0, "valence_spin_splitting_coefficient_α_eV_Å": 0, "conduction_spin_splitting_meV": 0, "conduction_spin_splitting_coefficient_α_eV_Å": 0}, "structure": {"cell": {"a": 8.661, "b": 2.784, "c": 9.932}, "sites": [["Mg", "4c", 0.2451, 0.25, 0.1524], ["Al", "4c", 0.0585, 0.25, 0.3834], ["Al", "4c", 0.0868, 0.25, 0.8967], ["O", "4c", 0.0883, 0.25, 0.5706], ["O", "4c", 0.2992, 0.25, 0.8315], ["O", "4c", 0.3799, 0.25, 0.5292], ["O", "4c", 0.4638, 0.25, 0.2838]], "relaxed_in": "r²SCAN", "starting_structure": "a measured one from the Crystallography Open Database"}, "ground_state": {"method": "r²SCAN", "program": "dft", "energy_above_hull_meV_per_atom": 90, "magnetic_order": "none"}, "notes_on_the_results": {"notes": ["Without the coupling, neither edge is a threefold level that lies clear of the other bands, so no split-off energy is given.", "The remaining notes are on the crystal's structure and ground state.", "The crystal lies 90 meV per atom above another structure of this formula, a measured one (COD 9005807) in space group Fd-3m."]}, "run_times": {"this_property": ["r²SCAN+SOC single point with band energies (28 atoms, 40 k-points, with a search for the band edges): 7.1 min on 16 vCPUs (AMD EPYC)."]}}